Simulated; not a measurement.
{"formula": "LaRhSn", "space_group": "P-62m", "property": "plasma frequency and Fermi velocity", "method": {"name": "r²SCAN", "program": "The DFT code and BoltzTraP2 26.3.1", "known_error": "In our tests on 28 metals, its plasma frequencies missed the measured ones by 13% in the median and were mostly too high, most of all in the magnets Fe and FeSn, at 1.7 and 2.6 times the measured."}, "notes": ["BoltzTraP2 interpolated the bands from 576 irreducible k-points. The sums over the Fermi surface are at 300 K, without spin–orbit coupling. The plasma frequency is Drude's, unscreened. All electrons are taken to have one mean free path λ, which isn't calculated. Correlations that make electrons heavier are left out."], "values": {"plasma_frequency_eV": 2.71, "rms_fermi_velocity_1e5_m_per_s": 2.66, "resistivity_times_mean_free_path_1e-16_ohm_m2": 20.7, "lowest_plasma_frequency_eV": 2.59, "highest_plasma_frequency_eV": 2.92, "resistivity_times_mean_free_path_along_best_axis_1e-16_ohm_m2": 17.5, "resistivity_times_mean_free_path_along_worst_axis_1e-16_ohm_m2": 22.9}, "structure": {"cell": {"a": 7.515, "c": 4.238}, "sites": [["La", "3f", 0.4172, 0, 0], ["Rh", "1a", 0, 0, 0], ["Rh", "2d", "1/3", "2/3", 0.5], ["Sn", "3g", 0.7558, 0, 0.5]], "relaxed_in": "r²SCAN", "starting_structure": "a calculated one from the Materials Project"}, "ground_state": {"method": "r²SCAN", "program": "dft", "energy_above_hull_meV_per_atom": 0, "magnetic_order": "none"}, "notes_on_the_results": {"notes": ["The plasma frequency is 2.59 eV in the ab plane and 2.92 along c, with a root mean square of 2.71.", "The resistivity times λ is 22.9 × 10⁻¹⁶ Ω m² in the ab plane and 17.5 along c, with a harmonic mean of 20.7."]}, "run_times": {"this_property": ["r²SCAN single point with band energies (9 atoms, 243 k-points, bands at 42 k-points): 17 s on 4 vCPUs (AMD EPYC).", "r²SCAN single point with band energies, 6 runs (9 atoms, 243 k-points): from 20 s (bands at 108 k-points) to 38 s (bands at 576 k-points) on 16 vCPUs (AMD EPYC), summing to 2.4 min.", "BoltzTraP2, band interpolation and Boltzmann transport, 4 runs (9 atoms, 6 bands): from 3 s (42 irreducible k-points) to 6 s (576 irreducible k-points) on 4 vCPUs (AMD EPYC), summing to 16 s.", "Together these used 41 vCPU-minutes."]}}